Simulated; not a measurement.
{"formula": "InGa3P4", "space_group": "P-43m", "property": "vacancy", "of": {"defect": "P vacancy", "charge": 0}, "method": {"name": "r²SCAN supercell, relaxed in a fixed cell", "program": "dft", "known_error": "In 25 pure metals the vacancy's energy was 0.3 eV from the measured one on average and up to 1.1 eV off, and five vacancies other than O's in compounds with a gap were 0.2 to 1.1 eV too low; no alloy or metallic compound was checked, and of magnetic compounds only two oxides, whose O vacancies were 0.3 and 0.9 eV too high."}, "notes": ["It is in a supercell of 64 atoms that repeats every 11.1 Å.", "In the compound the chemical potential of P is at most its element's, and wherever it is lower, the vacancy costs less by as much.", "Only the neutral defect was calculated, though in a crystal with a gap a charged one may cost less.", "The remaining notes are on the crystal's structure and ground state.", "The gap in r²SCAN is typically 20 to 30% too narrow, by our tests."], "values": {"formation_energy_with_its_atom_put_in_its_element_eV": 3.3, "the_same_with_no_atom_moved_eV": 3.91, "element_as": "black P (space group Cmce; measured enthalpies start from red P or else from white P, which lies higher)", "change_of_net_moment_muB": 1.0}, "structure": {"cell": {"a": 5.566}, "sites": [["In", "1a", 0, 0, 0], ["Ga", "3c", 0, 0.5, 0.5], ["P", "4e", 0.2602, 0.2602, 0.2602]], "relaxed_in": "r²SCAN", "starting_structure": "an ordered model of a disordered alloy, made by putting other elements into a structure from the Materials Project or the Crystallography Open Database and relaxing it with the learned potential PET-OMat"}, "ground_state": {"method": "r²SCAN", "program": "dft", "energy_above_hull_meV_per_atom": 25, "magnetic_order": "none"}, "notes_on_the_results": {"notes": ["Relaxing moves the nearest atoms: 3 Ga by 0.01 Å outwards on average; 1 In by 0.86 Å inwards. The distances that shorten by 0.4 Å or more, to under 3.6 Å, are 3 Ga–In from 3.94 to 3.22 Å.", "The crystal's gap in r²SCAN is 1.60 eV, and the vacancy leaves 1.0 electrons in it, about 0.7 eV above the valence band (from 0.6 to 1.1 eV in this cell), and 3.0 empty states in it, about 1.1 eV above the valence band (from 0.6 to 1.5 eV in this cell).", "A learned potential (PET-OMat) gave DFT its first guess, and found no other low minimum by pushing the atoms around this vacancy. From the undistorted crystal, DFT reached the same energy."]}, "run_times": {"this_property": ["The learned potential PET-OMat, relaxations of a supercell with a vacancy (63 atoms, 1 defect position): 31 s on 16 vCPUs (AMD EPYC).", "r²SCAN relaxation in a fixed cell, 5 runs (4 k-points): from 14 s (63 atoms, 4 steps) to 24 s (63 atoms, spin-polarised, 2 steps) on 16 vCPUs (AMD EPYC), summing to 91 s.", "r²SCAN single point, 6 runs (63 atoms, spin-polarised): from 14 s (4 k-points) to 56 s (3×3×3 k-mesh) on 16 vCPUs (AMD EPYC), summing to 2.2 min.", "r²SCAN single point, 2 runs (8 atoms): 6 s (32 k-points) and 8 s (6×6×6 k-mesh) on 4 vCPUs (AMD EPYC).", "Together these used 69 vCPU-minutes.", "Its runs, timed or not, include those on the perfect crystal, but not any shared ones behind its element's energy."]}}